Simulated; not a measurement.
{"material": "Hf0.25Zr0.75O2 with Sr on 6.25% of the cation sites and compensating vacancies on 3.12% of the O sites, stress-free", "series": ["Fluorite oxides with 2 Sr on cation sites and 2 anion vacancies, in a cell of 32 formula units, stress-free: the host changes", "Hf0.25Zr0.75O2 with n Sr on cation sites and n anion vacancies, in a cell of 32 formula units, stress-free: the number n changes", "Hf0.25Zr0.75O2 with 2 X on cation sites and 2 anion vacancies, in a cell of 32 formula units, stress-free: the element X changes"], "method": "Plane-wave PAW DFT in our DFT code, with static nuclei, in a neutral periodic cell of 32 formula units, Zr23Hf7Sr2O62. Structures were searched with the learned potential PET-MAD, which also proposed the steps, and relaxed on r²SCAN+rVV10's forces at the k-point (¼, ¼, ¼). Values in r²SCAN, PBEsol and LDA are each relaxed again in that functional, on its own lattice, and HSE06's are single points on the r²SCAN+rVV10 structures. Energies, gaps and charges are taken on four k-points that include Γ, after a search for lower electronic states, which also tries spin in the main method, and in the others if the gap is narrow. A gap is between the last filled and the first empty level there, a defect's included. The smooth cutoff is centred at 570 eV, or 510 eV in HSE06. The cell's edges are free and its angles held. The polar phase's long axis is a, its polar and spacer layers alternate along b, and its polar axis is c. Space groups are those of the pure oxides. The starting state was tested for a plateau by relaxing its atoms further, towards 0.001 eV/Å, and then its cell if they moved, and any fall of over 0.5 meV per formula unit was kept. The reversed states and any minimum on a route weren't tested so. The cations are in one fixed quasi-random arrangement. Coordinations are Hoppe's effective ones, with their weighted bond lengths. The dopants' and vacancies' sites aren't searched again in the reversed state, so it can differ in energy. Uniform reversal is a climbing elastic band on which the rows of anions along c are held in step, as is the ions' net shift along a and b. The atoms are otherwise free. A barrier is its top over the starting state. That top wasn't tested for a second unstable direction, so a lower way may lie beside it. The polarisation is half the charge that a reversal moves along c, by Berry phases. Those phases, and the images' and the reversed state's energies, are at (¼, ¼, ¼). The steepest slope is the field along c at which the band's own path would run downhill throughout. Nothing is relaxed in a field, so it only estimates the intrinsic coercive field. Real films switch by nuclei and moving walls, at lower fields. The free path holds no atoms, and its barrier depends on the cell's size. It was searched with PET-MAD, on which its way between the saddles rests. The other methods have only the saddle that is highest in the main one.", "known_errors": ["The checks against measurements give mean differences, for r²SCAN+rVV10 unless another method is named. Our marks were set beforehand. A value's is in brackets, and changes between compositions or stresses have to be within 50% of their size, with 80% going the right way.", "The polarisation by the tetragonal route, against spontaneous ones inferred from Y-doped HfO2 films: 12% off on 3 values (mark 20%). This met our marks.", "That polarisation, against √3 times the remanent one of (111) HfO2 films with Ce, Y or Zr: 2.1 times as large on 5 values (mark 20%); the changes are 46% off; 2 of 2 go the right way. This missed our marks. A remanent value counts only the part of a film that is polar and switches.", "The steepest slope of a uniform reversal's energy against its polarisation, on the route where it's least, against the coercive fields along c of (111) HfO2 films with Ce, Y or Zr: 7.7 times as large on 5 values (mark 50%). This missed our marks. Films switch by nuclei and moving walls.", "Barriers have no measured values. Other dopants weren't checked, nor the effects of vacancies or strain.", "VASP's r²SCAN+rVV10 differs by 4% on 22 barriers (of 74 meV per formula unit on average).", "In undoped crystals, on 24 barriers (of 106 meV per formula unit on average), the differences from the RPA are 5% for r²SCAN+rVV10, 7% for r²SCAN, 5% for PBEsol, 9% for LDA and 12% for HSE06.", "The free path is searched twice, the second time harder, and the lower sound one is kept. ", "Our DFT code warns that the Berry phases' mesh is coarse, but 2×2×4 k-points changed 15 polarisations by 0.3% at most.", "Another quasi-random arrangement of the dopants changed 48 uniform barriers by 11% on average, and 37 meV per formula unit at most."], "starting_state": {"r²SCAN+rVV10": {"a_b_c_A": [5.285, 5.055, 5.124], "volume_per_cation_site_A3": 34.22, "by_element": {"Sr": {"coordination": 6.2, "bond_A": 2.456, "bader_charge_e": 1.6}, "Zr": {"coordination": 6.5, "bond_A": 2.139, "bader_charge_e": 2.68}, "Hf": {"coordination": 6.6, "bond_A": 2.125, "bader_charge_e": 2.72}, "O": {"coordination": 3.3, "bond_A": 2.138, "bader_charge_e": -1.35}}, "mean_anion_shifts_from_fluorite_A": {"tetragonal_along_a": 0.346, "polar_along_c": 0.278, "antipolar_along_c": 0.275}}, "gap_eV": {"r²SCAN+rVV10": 3.96, "HSE06": 5.06}}, "uniform_reversal": {"by the tetragonal structure": {"motion": "The threefold oxygens go back through their fluorite sites, and the same layers end polar.", "no_band_to_a_reversed_state": "In r²SCAN+rVV10 the reversed state relaxed to a structure nearer to the tetragonal phase. It ended 0.35 Å rms from the pure tetragonal phase, with 3 atoms over 0.7 Å from its sites, and 21% of the way to the antipolar phase.", "r²SCAN+rVV10": {"tetragonal_minimum": "a distorted one, in which only 44% of the Hf and Zr that could have eight bonds keep them", "anions'_mean_travel_against_the_cations_A": 0.253, "effective_charge_of_an_anion_over_that_travel_e": -1.99, "images": {"charge_switched_uC_per_cm2": [0.0, 6.8, 15.4, 25.1, 31.4, 38.5, 45.7], "energy_meV_per_formula_unit": [0.0, 8.1, 21.1, 31.9, 24.0, 7.9, -1.0], "largest_force_left_eV_per_A": 0.04}}, "top": {"r²SCAN+rVV10": {"a_b_c_A": [5.227, 5.099, 5.126], "volume_per_cation_site_A3": 34.16, "by_element": {"Sr": {"coordination": 7.3, "bond_A": 2.485, "bader_charge_e": 1.6}, "Zr": {"coordination": 6.4, "bond_A": 2.139, "bader_charge_e": 2.69}, "Hf": {"coordination": 6.3, "bond_A": 2.124, "bader_charge_e": 2.72}, "O": {"coordination": 3.2, "bond_A": 2.14, "bader_charge_e": -1.35}}, "mean_anion_shifts_from_fluorite_A": {"tetragonal_along_a": 0.285, "polar_along_c": 0.132, "antipolar_along_c": 0.117}}, "gap_eV": {"r²SCAN+rVV10": 4.2, "HSE06": 5.34}}}, "with the layers changing roles": {"motion": "The spacer layers turn polar as the polar ones turn into spacers. Halfway is the Pbcn structure, or the tetragonal one where the antipolar shift vanishes.", "no_band_to_a_reversed_state": "In r²SCAN+rVV10 the reversed state relaxed to a structure nearer to the tetragonal phase. It ended 0.37 Å rms from the pure tetragonal phase, with 4 atoms over 0.7 Å from its sites, and 22% of the way to the antipolar phase."}, "across the cation planes": {"motion": "The threefold oxygens go on through a plane of cations, by the Pbcm structure. That moves charge the opposite way to the other two routes.", "barrier_meV_per_formula_unit": {"r²SCAN+rVV10": 123.5, "r²SCAN": 132.2, "PBEsol": 124.8, "LDA": 124.4, "HSE06": 147.3}, "polarisation_uC_per_cm2": {"r²SCAN+rVV10": 62.0, "r²SCAN": 63.3, "PBEsol": 62.3, "LDA": 62.3}, "steepest_slope_as_a_field_there_and_back_MV_per_cm": {"r²SCAN+rVV10": [16.2, 16.2], "r²SCAN": [16.7, 16.7], "PBEsol": [16.5, 16.5], "LDA": [16.9, 16.8]}, "reversed_state's_energy_meV_per_formula_unit": {"r²SCAN+rVV10": 0.5, "r²SCAN": 0.7, "PBEsol": 0.3, "LDA": 0.5}, "r²SCAN+rVV10": {"anions'_mean_travel_against_the_cations_A": 0.682, "effective_charge_of_an_anion_over_that_travel_e": -2.01, "images": {"charge_switched_uC_per_cm2": [0.0, 7.3, 17.2, 29.4, 45.0, 62.6, 79.5, 94.5, 106.8, 116.6, 124.1], "energy_meV_per_formula_unit": [0.0, 6.6, 35.1, 75.3, 110.0, 123.5, 110.9, 76.6, 35.6, 7.5, 0.5], "largest_force_left_eV_per_A": 0.04}}, "top": {"r²SCAN+rVV10": {"a_b_c_A": [5.317, 5.004, 5.059], "volume_per_cation_site_A3": 33.65, "by_element": {"Sr": {"coordination": 6.3, "bond_A": 2.484, "bader_charge_e": 1.6}, "Zr": {"coordination": 6.1, "bond_A": 2.127, "bader_charge_e": 2.67}, "Hf": {"coordination": 6.0, "bond_A": 2.105, "bader_charge_e": 2.71}, "O": {"coordination": 3.0, "bond_A": 2.116, "bader_charge_e": -1.35}}, "mean_anion_shifts_from_fluorite_A": {"tetragonal_along_a": 0.339, "polar_along_c": 0.614, "antipolar_along_c": 0.614}}, "gap_eV": {"r²SCAN+rVV10": 3.83, "HSE06": 4.88}}}}, "lowest_free_path_found": {"search": "PET-MAD relaxed 2 paths, towards 1 reversed state. The one that was kept, by its r²SCAN+rVV10 top, began as the route across the cation planes, taken by single rows of oxygen. It has 6 high summits in PET-MAD, of which r²SCAN+rVV10 refined 1.", "barrier_meV_per_formula_unit": {"r²SCAN+rVV10": 22.8, "r²SCAN": 28.0, "PBEsol": 25.0, "LDA": 23.5, "HSE06": 33.8}, "PET-MAD": {"deepest_well_on_the_way_under_both_polar_states_meV_per_formula_unit": 16}, "r²SCAN+rVV10": {"barrier_eV_per_cell": 0.73, "barrier_over_the_lowest_uniform_one": 0.18, "rows_of_oxygen_at_the_top": {"under a fifth of the way": 2, "on their way": 2, "over four fifths of the way": 4}}, "top": {"r²SCAN+rVV10": {"a_b_c_A": [5.27, 5.019, 5.12], "volume_per_cation_site_A3": 33.86, "by_element": {"Sr": {"coordination": 6.1, "bond_A": 2.468, "bader_charge_e": 1.6}, "Zr": {"coordination": 6.5, "bond_A": 2.138, "bader_charge_e": 2.67}, "Hf": {"coordination": 6.6, "bond_A": 2.126, "bader_charge_e": 2.72}, "O": {"coordination": 3.2, "bond_A": 2.136, "bader_charge_e": -1.35}}, "mean_anion_shifts_from_fluorite_A": {"tetragonal_along_a": 0.337, "polar_along_c": 0.743, "antipolar_along_c": 0.738}}, "gap_eV": {"r²SCAN+rVV10": 4.11, "HSE06": 5.21}}}, "changes": {"from": "Hf0.25Zr0.75O2, stress-free", "the barrier to uniform reversal across the cation planes, in meV per formula unit": {"r²SCAN+rVV10": -15.1, "r²SCAN": -19.8, "PBEsol": -18.8, "LDA": -15.1, "HSE06": -25.3, "methods_agree_on_the_sign": "yes"}, "the barrier on the lowest free path found, in meV per formula unit": {"r²SCAN+rVV10": -28.3, "r²SCAN": -22.1, "PBEsol": -24.3, "LDA": -22.2, "HSE06": -15.6, "methods_agree_on_the_sign": "yes", "note": "The two paths lead to different reversed states, by different routes, which the methods can rank differently. The two paths differ in kind, as only one has its rows in step at its top."}, "the polarisation that reverses across the cation planes, in μC/cm²": {"r²SCAN+rVV10": -4.9, "r²SCAN": -4.9, "PBEsol": -4.3, "LDA": -4.1, "methods_agree_on_the_sign": "yes"}}, "r²SCAN+rVV10_structure_at_the_top_across_the_cation_planes": {"cell_A": [[10.634, 0.0, 0.0], [0.0, 10.008, 0.0], [0.0, 0.0, 10.119]], "fractional_positions": {"Sr": "0.0008 0.9921 0.9838; 0.2493 0.4905 0.2221", "Zr": "0.0169 0.0068 0.4807; 0.9823 0.2449 0.2424; 0.0142 0.5190 0.9701; 0.0213 0.5071 0.4729; 0.9955 0.7329 0.2330; 0.9844 0.7357 0.7124; 0.2354 0.0194 0.2328; 0.2283 0.0073 0.7343; 0.2555 0.2342 0.9725; 0.2652 0.2353 0.4934; 0.2338 0.5064 0.7256; 0.2680 0.7454 0.9647; 0.5130 0.0159 0.9776; 0.5207 0.0094 0.4753; 0.5128 0.5150 0.4741; 0.4839 0.7448 0.2329; 0.4827 0.7455 0.7302; 0.7408 0.0189 0.2168; 0.7679 0.2461 0.4770; 0.7378 0.5157 0.2295; 0.7275 0.5074 0.7277; 0.7547 0.7425 0.9753; 0.7612 0.7318 0.4857", "Hf": "0.9815 0.2399 0.7267; 0.2679 0.7389 0.4790; 0.4951 0.2426 0.2302; 0.4887 0.2291 0.7203; 0.5092 0.5192 0.9895; 0.7370 0.0170 0.7311; 0.7649 0.2434 0.9713", "O": "0.1337 0.1722 0.1124; 0.1305 0.1568 0.3572; 0.1198 0.1446 0.6043; 0.1241 0.1583 0.8445; 0.0374 0.4308 0.2503; 0.1936 0.4191 0.4830; 0.0547 0.4251 0.7199; 0.1885 0.4233 0.9558; 0.1165 0.6699 0.0931; 0.1261 0.6578 0.3616; 0.1300 0.6449 0.6021; 0.1199 0.6578 0.8487; 0.0613 0.9234 0.2474; 0.1952 0.9243 0.4867; 0.0568 0.9193 0.7246; 0.2129 0.9320 0.9585; 0.3772 0.1051 0.1049; 0.3750 0.1106 0.3498; 0.3800 0.0956 0.6013; 0.3789 0.1146 0.8521; 0.4308 0.3356 0.4292; 0.3129 0.3227 0.7019; 0.4134 0.3476 0.0500; 0.3837 0.6301 0.0970; 0.3857 0.6160 0.3576; 0.3751 0.5996 0.6029; 0.3753 0.5911 0.8527; 0.3134 0.8400 0.2401; 0.4452 0.8297 0.4890; 0.3037 0.8208 0.7316; 0.4513 0.8313 0.9510; 0.6249 0.1592 0.1045; 0.6279 0.1507 0.3526; 0.6257 0.1503 0.6000; 0.6198 0.1550 0.8539; 0.5575 0.4344 0.2321; 0.6893 0.4284 0.4871; 0.5526 0.4153 0.7203; 0.6811 0.4227 0.9764; 0.6249 0.6555 0.1007; 0.6307 0.6549 0.3511; 0.6234 0.6518 0.6065; 0.6205 0.6471 0.8534; 0.5659 0.9266 0.2280; 0.6966 0.9182 0.4806; 0.5621 0.9271 0.7235; 0.6950 0.9367 0.9773; 0.8657 0.1335 0.1084; 0.8761 0.0923 0.3536; 0.8737 0.0972 0.6031; 0.8629 0.1156 0.8476; 0.8005 0.3321 0.2616; 0.9477 0.3196 0.4799; 0.8036 0.3278 0.7142; 0.9338 0.3407 0.9600; 0.8736 0.6031 0.1007; 0.8723 0.6141 0.3542; 0.8706 0.5948 0.6049; 0.8748 0.6119 0.8548; 0.8364 0.8457 0.1589; 0.9387 0.8231 0.5046; 0.8170 0.8371 0.7723"}}, "run_times": ["tighter r²SCAN+rVV10 relaxations of the phases in our DFT code, 12 runs (94 atoms): 56 to 82 s each on 8 vCPUs (AMD EPYC 9755).", "one route's r²SCAN+rVV10 relaxations and elastic bands in our DFT code, with starts and steps from PET-MAD, 3 runs (94 atoms): 745 to 1,165 s each on 8 vCPUs (AMD EPYC 9755).", "a search for paths with PET-MAD, and its r²SCAN+rVV10 saddles in our DFT code, 2 runs (94 atoms): 535 to 997 s each on 16 vCPUs (AMD EPYC 9755).", "r²SCAN+rVV10 single points in our DFT code, with a search for lower electronic states and Bader charges (94 atoms): 1,371 s on 8 vCPUs (AMD EPYC 9755).", "the phases, bands and saddle relaxed again in r²SCAN, in our DFT code, with steps from PET-MAD (94 atoms): 804 s on 8 vCPUs (AMD EPYC 9755).", "tighter r²SCAN relaxations of the phases in our DFT code (94 atoms): 218 s on 8 vCPUs (AMD EPYC 9755).", "r²SCAN single points in our DFT code, with a search for lower electronic states (94 atoms): 461 s on 8 vCPUs (AMD EPYC 9755).", "the phases, bands and saddle relaxed again in PBEsol, in our DFT code, with steps from PET-MAD (94 atoms): 511 s on 8 vCPUs (AMD EPYC 9755).", "tighter PBEsol relaxations of the phases in our DFT code (94 atoms): 194 s on 8 vCPUs (AMD EPYC 9755).", "PBEsol single points in our DFT code, with a search for lower electronic states (94 atoms): 144 s on 8 vCPUs (Intel Xeon 6975P-C).", "the phases, bands and saddle relaxed again in LDA, in our DFT code, with steps from PET-MAD (94 atoms): 848 s on 8 vCPUs (AMD EPYC 9755).", "tighter LDA relaxations of the phases in our DFT code (94 atoms): 147 s on 8 vCPUs (AMD EPYC 9755).", "LDA single points in our DFT code, with a search for lower electronic states (94 atoms): 105 s on 8 vCPUs (AMD EPYC 9755).", "HSE06 single points in our DFT code, with a search for lower electronic states (94 atoms): 55 s on one H100.", "r²SCAN+rVV10 single points in our DFT code, with a search for lower electronic states and Berry phases (94 atoms): 1,032 s on 8 vCPUs (AMD EPYC 9755).", "r²SCAN single points in our DFT code, with a search for lower electronic states and Berry phases (94 atoms): 738 s on 8 vCPUs (AMD EPYC 9755).", "PBEsol single points in our DFT code, with a search for lower electronic states and Berry phases (94 atoms): 216 s on 8 vCPUs (AMD EPYC 9755).", "LDA single points in our DFT code, with a search for lower electronic states and Berry phases (94 atoms): 155 s on 8 vCPUs (AMD EPYC 9755).", "r²SCAN+rVV10 single points in our DFT code, with a search for lower electronic states, 2 runs (94 atoms): 199 to 245 s each on 8 vCPUs (AMD EPYC 9755)."]}